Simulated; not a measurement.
{"material": "TaB on β-Ga₂O₃(100)", "family": "contacts to zinc oxide and gallium oxide", "design": {"semiconductor": "beta-Ga2O3", "face": "(100)", "contact": "TaB"}, "name": "TaB on β-Ga₂O₃(100)", "semiconductor": "beta-Ga2O3", "semiconductor_face": "(100)", "contact": "TaB", "contact_structure": "relaxed from COD 2310099", "contact_space_group": "Cmcm", "spin": "none, so any magnetic order is left out", "terminating_element": null, "segregated_element": null, "method": "Periodic cells of alternating semiconductor and contact, each with two interfaces and its own orientation of the contact, which takes the strain. The learned potential PET-MAD chose each cell's endings and arrangement. The DFT code then relaxed all but the semiconductor's middle in r²SCAN (PAW, 480 eV). A barrier joins r²SCAN's Fermi level to the bulk's HSE06 band edges through the electrostatic potential in that middle. It and the interface energy are means of the cell's two interfaces. The interface energy is against the bulk semiconductor and the strained contact, whose strain energy is the learned potential's, at the chemical potentials given, which are in the middle of any range that is left free, and against the pure element for any added atoms. That with no reservoir has each cell at the potentials that favour it least, of those that the two crystals allow. A relaxation has settled once its forces are under 0.12 eV/Å and the next step promises under 0.03 eV, or once they are under 0.35 eV/Å and two steps have gained under 0.03 eV.", "check_against_measurements": {"summary": "This method failed its comparison with measurements on such contacts. Against published electron barriers of 28 contacts on ZnO and β-Ga₂O₃, it was 0.57 eV off (root mean square), and 0.28 eV too low on average. The difference between two contacts was 0.75 eV off, which is worse than the 0.25 eV of predicting none, as it makes barriers vary with the metal far more than measured ones do. Compounds and interface energies are unchecked. That comparison came before the search was made to favour stoichiometric faces, and a rerun of most of its cases was still worse than predicting none. The calculated gaps of ZnO and β-Ga₂O₃ are only 2.50 and 4.19 eV, against a measured 3.35 (as quoted in Allen's thesis, University of Canterbury, 2008) and 4.88 (as quoted by Mock et al., Physical Review B 96, 245205, 2017), so hole barriers are probably too low. So these values are this method's, and aren't known to be a real contact's.", "properties": {}}, "notes": ["every interface is clean and at 0 K; the search lets the outer 3 to 4 Å of each crystal mix, which for a reactive metal can take up most or all of the contact, as that may be only 11 Å thick", "the search is short and can miss the lowest arrangement, and the barriers have no image lowering or band bending", "the k-mesh is shifted to leave out the zone's centre, so states at a band's very edge aren't sampled; a negative barrier means that the Fermi level lies in the band, and its size is rough", "in choosing the cells, any more or less O than a stoichiometric face has was priced at whichever end of the semiconductor's range of chemical potentials favours it least"], "caution": "Some of these results are doubtful; see the notes after them.", "electron_barrier_eV": 0.3, "hole_barrier_eV": 3.88, "hse06_band_gap_eV": 4.19, "interface_energy_J_per_m2": 1.23, "interface_energy_with_no_reservoir_J_per_m2": 2.86, "values_are": "means over the cells", "cells_without_a_result": 0, "barrier_standard_error_eV": 0.22, "barrier_standard_error_is": "from the difference between a cell's two interfaces", "chemical_potentials_against_the_elements_eV": {"Ga": -2.61, "O": -1.74, "Ta": -0.88, "B": -0.88}, "cells": [{"contact_face": "(001)", "contact_strains_percent": [0.1, -0.9], "area_angstrom2": 70.6, "formula": "B43Ga63O96Ta46", "electron_barrier_eV": 0.32, "hole_barrier_eV": 3.87, "interface_energy_J_per_m2": 2.41, "rough_electron_barriers_at_the_semiconductors_upper_and_lower_faces_from_the_field_in_its_middle_eV": [0.66, -0.03], "k_mesh": [4, 4, 1], "largest_force_eV_per_angstrom": 0.051, "relaxation_settled": true, "thickest_mixed_layer_angstrom": 0.1, "contact_atoms": 89, "contact_atoms_over_3.6_angstrom_from_the_semiconductors": 61, "structure_from_the_learned_potential": {"lattice_angstrom": [[3.038, 5.808, 0.0], [-9.115, 5.808, 0.0], [4.874, 0.507, 39.023]], "species": ["B", "Ta", "B", "Ta", "Ta", "Ta", "B", "Ta", "B", "B", "B", "B", "B", "Ta", "Ta", "B", "Ta", "Ta", "B", "Ta", "B", "B", "B", "B", "B", "Ta", "Ta", "Ta", "Ta", "Ta", "Ta", "O", "O", "O", "O", "Ga", "O", "O", "Ga", "Ga", "O", "O", "Ga", "Ga", "Ga", "Ga", "O", "O", "O", "O", "O", "O", "O", "O", "Ga", "Ga", "Ga", "Ga", "Ga", "Ga", "O", "Ga", "O", "Ga", "O", "O", "O", "O", "O", "O", "O", "O", "O", "O", "O", "O", "O", "O", "Ga", "Ga", "Ga", "Ga", "Ga", "Ga", "Ga", "Ga", "O", "O", "O", "O", "O", "O", "O", "O", "Ga", "Ga", "Ga", "Ga", "Ga", "Ga", "Ga", "Ga", "O", "O", "O", "O", "O", "O", "O", "O", "O", "O", "O", "O", "O", "O", "O", "O", "Ga", "Ga", "Ga", "Ga", "Ga", "Ga", "Ga", "Ga", "O", "O", "O", "O", "O", "O", "O", "O", "Ga", "Ga", "Ga", "Ga", "Ga", "Ga", "Ga", "Ga", "O", "O", "O", "O", "O", "O", "O", "O", "O", "O", "O", "O", "O", "O", "O", "O", "Ga", "Ga", "Ga", "Ga", "Ga", "Ga", "Ga", "Ga", "O", "O", "O", "O", "O", "O", "O", "O", "Ga", "Ga", "Ga", "Ga", "Ga", "Ga", "O", "O", "Ga", "O", "O", "O", "O", "O", "Ga", "Ta", "Ta", "Ta", "Ta", "Ta", "O", "B", "B", "B", "Ta", "B", "Ta", "Ta", "Ta", "B", "B", "B", "Ta", "B", "B", "B", "B", "B", "B", "Ta", "Ta", "Ta", "Ta", "Ta", "Ta", "Ta", "Ta", "Ta", "Ta", "B", "B", "B", "B", "B", "Ta", "Ta", "Ta", "Ta", "Ta", "B", "B", "B", "B", "B", "Ta", "Ta", "Ta", "Ta", "Ta", "B", "B", "B", "B", "B"], "cartesian_positions_angstrom": [[-0.594, 6.36, -16.39], [-1.493, 4.113, -16.373], [-3.649, 5.2, -16.383], [-4.536, 2.95, -16.359], [1.557, 5.283, -16.35], [-4.545, 7.597, -16.348], [-0.596, 1.728, -16.354], [-7.572, 6.449, -16.331], [-3.644, 9.842, -16.349], [-6.679, 8.696, -16.328], [-3.274, 4.201, -14.845], [-0.224, 5.351, -14.84], [-3.242, 8.807, -14.796], [-2.376, 6.478, -14.765], [-2.388, 1.833, -14.758], [-0.235, 0.718, -14.74], [0.667, 3.02, -14.722], [-5.444, 5.317, -14.714], [-6.31, 7.673, -14.716], [-5.408, 9.978, -14.704], [-3.611, 5.154, -13.408], [-0.552, 6.27, -13.387], [-3.586, 9.698, -13.316], [-0.592, 1.726, -13.295], [-6.627, 8.648, -13.224], [-4.519, 7.582, -13.193], [-1.548, 4.166, -13.196], [1.466, 5.261, -13.154], [-4.476, 3.009, -13.131], [-7.638, 6.502, -13.115], [0.078, 2.768, -11.319], [1.516, 4.438, -11.115], [-4.498, 7.359, -11.105], [-7.657, 7.068, -11.069], [-1.564, 7.516, -11.06], [-6.012, 8.872, -11.029], [-1.405, 4.252, -11.043], [-4.603, 4.201, -10.912], [-3.008, 2.914, -10.834], [-3.072, 8.827, -10.803], [-4.562, 10.048, -10.791], [-1.5, 1.648, -10.77], [-1.525, 5.896, -10.141], [-4.538, 5.813, -10.049], [1.482, 5.856, -9.876], [-7.589, 5.744, -9.775], [0.063, 2.914, -9.085], [-6.116, 8.676, -9.083], [-3.006, 5.844, -9.065], [-0.086, 5.869, -9.004], [-5.998, 5.907, -8.955], [-3.03, 2.92, -8.924], [-3.048, 8.66, -8.9], [-0.042, 0.043, -8.906], [-1.446, 2.918, -7.953], [1.514, 2.905, -7.936], [-4.611, 8.697, -7.916], [-4.549, 2.911, -7.856], [-3.018, 5.726, -7.06], [-0.017, 5.738, -7.032], [-4.569, 10.338, -7.097], [-6.058, 5.734, -7.011], [-1.503, 4.505, -7.03], [-6.097, 11.543, -6.988], [1.502, 4.512, -7.05], [-4.542, 4.531, -7.014], [-1.51, 1.346, -6.932], [-7.585, 7.152, -6.924], [-4.565, 7.146, -6.908], [-1.523, 7.132, -6.899], [-3.038, 5.955, -5.084], [0.015, 5.956, -5.078], [-6.091, 5.954, -5.073], [0.004, 0.148, -5.068], [-3.038, 8.578, -4.931], [-3.038, 2.77, -4.931], [-6.076, 8.578, -4.931], [0.0, 2.77, -4.931], [-1.519, 7.369, -4.864], [-1.519, 1.561, -4.864], [-4.557, 7.369, -4.864], [-7.596, 7.369, -4.864], [-3.038, 4.38, -4.054], [0.0, 4.38, -4.054], [-6.076, 4.38, -4.054], [-6.076, 10.188, -4.054], [-1.519, 4.423, -3.02], [1.519, 4.423, -3.02], [-4.557, 4.423, -3.02], [-4.557, 10.231, -3.02], [-1.519, 7.234, -2.931], [-1.519, 1.426, -2.931], [-4.557, 7.234, -2.931], [-7.596, 7.234, -2.931], [0.0, 7.276, -1.897], [0.0, 1.469, -1.897], [-3.038, 7.276, -1.897], [-6.076, 7.276, -1.897], [-1.519, 4.288, -1.087], [1.519, 4.288, -1.087], [-4.557, 4.288, -1.087], [-4.557, 10.096, -1.087], [0.0, 3.079, -1.02], [-6.076, 8.886, -1.02], [-3.038, 3.079, -1.02], [-3.038, 8.886, -1.02], [0.0, 5.69, -0.913], [-6.076, 11.498, -0.913], [-3.038, 5.69, -0.913], [-6.076, 5.69, -0.913], [-1.519, 4.504, 0.913], [1.519, 4.504, 0.913], [-4.557, 4.504, 0.913], [-4.557, 10.312, 0.913], [-1.519, 7.116, 1.02], [-1.519, 1.308, 1.02], [-4.557, 7.116, 1.02], [-7.596, 7.116, 1.02], [0.0, 5.907, 1.087], [0.0, 0.099, 1.087], [-3.038, 5.907, 1.087], [-6.076, 5.907, 1.087], [-1.519, 2.918, 1.897], [1.519, 2.918, 1.897], [-4.557, 2.918, 1.897], [-4.557, 8.726, 1.897], [0.0, 2.961, 2.931], [-6.076, 8.769, 2.931], [-3.038, 2.961, 2.931], [-3.038, 8.769, 2.931], [0.0, 5.772, 3.02], [-6.076, 11.58, 3.02], [-3.038, 5.772, 3.02], [-6.076, 5.772, 3.02], [1.519, 5.814, 4.054], [-7.596, 5.814, 4.054], [-1.519, 5.814, 4.054], [-4.557, 5.814, 4.054], [0.0, 2.826, 4.864], [-6.076, 8.634, 4.864], [-3.038, 2.826, 4.864], [-3.038, 8.634, 4.864], [-7.596, 7.424, 4.931], [-4.557, 7.424, 4.931], [-1.519, 1.616, 4.931], [-1.519, 7.424, 4.931], [1.525, 4.23, 5.057], [-4.56, 10.036, 5.058], [-1.522, 4.231, 5.062], [-4.559, 4.239, 5.06], [-3.022, 8.866, 6.893], [-3.038, 3.062, 6.902], [0.002, 3.043, 6.902], [-6.096, 8.848, 6.915], [-0.028, 5.668, 6.966], [-6.068, 5.652, 6.994], [-6.088, 11.455, 7.012], [-3.011, 5.659, 7.013], [-4.567, 10.277, 6.998], [1.483, 4.47, 7.02], [-4.53, 4.452, 7.025], [-1.505, 4.433, 7.058], [-3.026, 7.283, 7.829], [0.076, 7.266, 7.875], [-6.11, 7.26, 7.854], [-0.066, 1.46, 7.911], [-4.557, 7.272, 8.888], [-1.496, 7.308, 8.918], [-1.53, 1.47, 8.949], [-4.539, 10.116, 8.934], [-7.622, 7.183, 8.959], [1.43, 4.32, 8.988], [-4.504, 4.398, 9.004], [-1.488, 4.419, 9.09], [-6.112, 10.064, 9.857], [-6.064, 4.41, 9.936], [-3.013, 4.596, 10.067], [0.008, 4.366, 10.158], [-1.435, 7.59, 10.74], [-4.561, 7.481, 10.787], [-3.03, 8.646, 10.902], [-6.135, 8.523, 10.879], [-7.648, 7.166, 10.868], [-6.025, 5.926, 11.042], [-3.206, 6.102, 11.157], [-3.167, 3.125, 11.165], [0.214, 2.741, 11.176], [-5.743, 11.28, 11.201], [-0.04, 5.875, 12.135], [-2.897, 2.573, 13.08], [0.198, 3.348, 13.086], [-5.732, 10.573, 13.084], [-5.818, 5.976, 13.104], [-2.703, 6.874, 13.151], [-5.052, 4.188, 13.208], [-4.783, 8.017, 13.312], [-1.747, 4.58, 13.344], [-7.895, 6.888, 13.358], [-3.516, 9.334, 14.65], [1.618, 4.678, 14.718], [-0.575, 1.176, 14.716], [-3.612, 4.681, 14.731], [-6.632, 8.201, 14.739], [-7.5, 5.889, 14.768], [-4.475, 7.058, 14.78], [-1.454, 3.574, 14.788], [-0.53, 5.825, 14.778], [-1.424, 8.085, 14.823], [-4.844, 3.38, 16.321], [1.241, 5.703, 16.32], [-4.838, 8.047, 16.333], [-7.898, 6.885, 16.332], [-1.806, 4.554, 16.362], [-5.727, 10.433, 16.319], [0.337, 3.462, 16.326], [-5.742, 5.799, 16.336], [-2.703, 2.294, 16.338], [-2.702, 6.942, 16.343], [-0.551, 1.174, 17.912], [-3.589, 4.66, 17.915], [-6.622, 8.148, 17.915], [-0.542, 5.821, 17.926], [-3.58, 9.311, 17.903], [-1.442, 3.577, 17.928], [-4.479, 7.068, 17.929], [1.602, 4.733, 17.916], [-1.442, 8.219, 17.934], [-7.517, 5.902, 17.92], [-2.699, 6.947, 19.509], [-5.733, 10.431, 19.491], [-2.701, 2.3, 19.507], [-5.732, 5.786, 19.501], [0.339, 3.46, 19.497], [-1.812, 4.551, 19.51], [-4.841, 8.042, 19.501], [1.231, 5.71, 19.499], [-4.846, 3.391, 19.508], [-7.882, 6.876, 19.494], [-0.547, 1.176, 21.08], [-3.586, 4.662, 21.102], [-6.618, 8.146, 21.082], [-0.554, 5.822, 21.096], [-3.579, 9.31, 21.091], [-1.443, 3.573, 21.082], [-4.473, 7.063, 21.089], [1.596, 4.737, 21.066], [-1.442, 8.221, 21.094], [-7.51, 5.899, 21.068]]}, "structure_relaxed_in_r2scan": {"lattice_angstrom": [[3.038, 5.808, 0.0], [-9.115, 5.808, 0.0], [4.973, 0.487, 39.03]], "species": ["B", "Ta", "B", "Ta", "Ta", "Ta", "B", "Ta", "B", "B", "B", "B", "B", "Ta", "Ta", "B", "Ta", "Ta", "B", "Ta", "B", "B", "B", "B", "B", "Ta", "Ta", "Ta", "Ta", "Ta", "Ta", "O", "O", "O", "O", "Ga", "O", "O", "Ga", "Ga", "O", "O", "Ga", "Ga", "Ga", "Ga", "O", "O", "O", "O", "O", "O", "O", "O", "Ga", "Ga", "Ga", "Ga", "Ga", "Ga", "O", "Ga", "O", "Ga", "O", "O", "O", "O", "O", "O", "O", "O", "O", "O", "O", "O", "O", "O", "Ga", "Ga", "Ga", "Ga", "Ga", "Ga", "Ga", "Ga", "O", "O", "O", "O", "O", "O", "O", "O", "Ga", "Ga", "Ga", "Ga", "Ga", "Ga", "Ga", "Ga", "O", "O", "O", "O", "O", "O", "O", "O", "O", "O", "O", "O", "O", "O", "O", "O", "Ga", "Ga", "Ga", "Ga", "Ga", "Ga", "Ga", "Ga", "O", "O", "O", "O", "O", "O", "O", "O", "Ga", "Ga", "Ga", "Ga", "Ga", "Ga", "Ga", "Ga", "O", "O", "O", "O", "O", "O", "O", "O", "O", "O", "O", "O", "O", "O", "O", "O", "Ga", "Ga", "Ga", "Ga", "Ga", "Ga", "Ga", "Ga", "O", "O", "O", "O", "O", "O", "O", "O", "Ga", "Ga", "Ga", "Ga", "Ga", "Ga", "O", "O", "Ga", "O", "O", "O", "O", "O", "Ga", "Ta", "Ta", "Ta", "Ta", "Ta", "O", "B", "B", "B", "Ta", "B", "Ta", "Ta", "Ta", "B", "B", "B", "Ta", "B", "B", "B", "B", "B", "B", "Ta", "Ta", "Ta", "Ta", "Ta", "Ta", "Ta", "Ta", "Ta", "Ta", "B", "B", "B", "B", "B", "Ta", "Ta", "Ta", "Ta", "Ta", "B", "B", "B", "B", "B", "Ta", "Ta", "Ta", "Ta", "Ta", "B", "B", "B", "B", "B"], "cartesian_positions_angstrom": [[-0.692, 6.353, -16.443], [-1.584, 4.106, -16.414], [-3.743, 5.18, -16.422], [-4.622, 2.941, -16.403], [1.468, 5.278, -16.392], [-4.634, 7.584, -16.381], [-0.688, 1.715, -16.411], [-7.661, 6.431, -16.377], [-3.741, 9.823, -16.393], [-6.78, 8.681, -16.381], [-3.352, 4.183, -14.868], [-0.321, 5.36, -14.903], [-3.325, 8.802, -14.832], [-2.481, 6.47, -14.808], [-2.468, 1.837, -14.784], [-0.317, 0.72, -14.809], [0.561, 3.016, -14.783], [-5.546, 5.302, -14.762], [-6.414, 7.674, -14.756], [-5.516, 9.936, -14.736], [-3.72, 5.138, -13.429], [-0.654, 6.294, -13.45], [-3.683, 9.7, -13.342], [-0.668, 1.721, -13.346], [-6.803, 8.625, -13.228], [-4.608, 7.566, -13.224], [-1.618, 4.224, -13.232], [1.368, 5.302, -13.23], [-4.592, 2.984, -13.205], [-7.751, 6.469, -13.184], [0.356, 2.843, -11.434], [1.271, 4.791, -11.26], [-4.56, 7.318, -11.127], [-7.945, 6.711, -11.21], [-1.546, 7.531, -11.072], [-6.131, 8.741, -10.786], [-1.426, 4.302, -11.117], [-4.615, 4.17, -10.886], [-2.959, 2.969, -10.854], [-3.068, 8.755, -10.73], [-4.595, 9.849, -10.679], [-1.422, 1.826, -10.784], [-1.485, 5.901, -10.143], [-4.555, 5.789, -10.044], [1.508, 6.046, -9.931], [-7.633, 5.615, -9.79], [0.144, 2.944, -9.043], [-6.046, 8.639, -8.822], [-3.0, 5.864, -9.076], [-0.052, 5.94, -8.99], [-6.042, 5.883, -8.964], [-2.997, 2.96, -8.925], [-3.007, 8.639, -8.824], [-0.069, -0.018, -8.878], [-1.395, 2.934, -7.999], [1.529, 2.933, -7.844], [-4.531, 8.718, -7.796], [-4.486, 2.92, -7.847], [-2.994, 5.727, -7.075], [0.004, 5.754, -7.044], [-4.534, 10.36, -6.985], [-6.046, 5.752, -7.014], [-1.483, 4.519, -7.041], [-6.096, 11.55, -6.975], [1.501, 4.53, -6.928], [-4.521, 4.543, -6.998], [-1.497, 1.374, -6.911], [-7.595, 7.143, -6.858], [-4.529, 7.121, -6.852], [-1.502, 7.144, -6.871], [-3.015, 5.956, -5.055], [0.012, 5.97, -5.046], [-6.07, 5.964, -5.037], [-0.001, 0.16, -5.026], [-3.038, 8.578, -4.931], [-3.038, 2.77, -4.931], [-6.076, 8.578, -4.931], [0.0, 2.77, -4.931], [-1.519, 7.369, -4.864], [-1.519, 1.561, -4.864], [-4.557, 7.369, -4.864], [-7.596, 7.369, -4.864], [-3.038, 4.38, -4.054], [0.0, 4.38, -4.054], [-6.076, 4.38, -4.054], [-6.076, 10.188, -4.054], [-1.519, 4.423, -3.02], [1.519, 4.423, -3.02], [-4.557, 4.423, -3.02], [-4.557, 10.231, -3.02], [-1.519, 7.234, -2.931], [-1.519, 1.426, -2.931], [-4.557, 7.234, -2.931], [-7.596, 7.234, -2.931], [0.0, 7.276, -1.897], [0.0, 1.469, -1.897], [-3.038, 7.276, -1.897], [-6.076, 7.276, -1.897], [-1.519, 4.288, -1.087], [1.519, 4.288, -1.087], [-4.557, 4.288, -1.087], [-4.557, 10.096, -1.087], [0.0, 3.079, -1.02], [-6.076, 8.886, -1.02], [-3.038, 3.079, -1.02], [-3.038, 8.886, -1.02], [0.0, 5.69, -0.913], [-6.076, 11.498, -0.913], [-3.038, 5.69, -0.913], [-6.076, 5.69, -0.913], [-1.519, 4.504, 0.913], [1.519, 4.504, 0.913], [-4.557, 4.504, 0.913], [-4.557, 10.312, 0.913], [-1.519, 7.116, 1.02], [-1.519, 1.308, 1.02], [-4.557, 7.116, 1.02], [-7.596, 7.116, 1.02], [0.0, 5.907, 1.087], [0.0, 0.099, 1.087], [-3.038, 5.907, 1.087], [-6.076, 5.907, 1.087], [-1.519, 2.918, 1.897], [1.519, 2.918, 1.897], [-4.557, 2.918, 1.897], [-4.557, 8.726, 1.897], [0.0, 2.961, 2.931], [-6.076, 8.769, 2.931], [-3.038, 2.961, 2.931], [-3.038, 8.769, 2.931], [0.0, 5.772, 3.02], [-6.076, 11.58, 3.02], [-3.038, 5.772, 3.02], [-6.076, 5.772, 3.02], [1.519, 5.814, 4.054], [-7.596, 5.814, 4.054], [-1.519, 5.814, 4.054], [-4.557, 5.814, 4.054], [0.0, 2.826, 4.864], [-6.076, 8.634, 4.864], [-3.038, 2.826, 4.864], [-3.038, 8.634, 4.864], [-7.596, 7.424, 4.931], [-4.557, 7.424, 4.931], [-1.519, 1.616, 4.931], [-1.519, 7.424, 4.931], [1.524, 4.223, 5.024], [-4.557, 10.029, 5.028], [-1.523, 4.224, 5.031], [-4.558, 4.232, 5.034], [-3.019, 8.863, 6.867], [-3.04, 3.068, 6.871], [0.002, 3.049, 6.87], [-6.096, 8.847, 6.878], [-0.028, 5.673, 6.922], [-6.064, 5.663, 6.952], [-6.086, 11.462, 6.951], [-3.011, 5.674, 6.976], [-4.56, 10.281, 6.989], [1.486, 4.473, 7.014], [-4.528, 4.463, 7.028], [-1.506, 4.441, 7.067], [-3.03, 7.284, 7.843], [0.064, 7.264, 7.856], [-6.113, 7.26, 7.853], [-0.06, 1.456, 7.886], [-4.566, 7.28, 8.869], [-1.49, 7.314, 8.896], [-1.53, 1.48, 8.9], [-4.538, 10.132, 8.895], [-7.63, 7.187, 8.923], [1.436, 4.333, 8.952], [-4.494, 4.416, 8.98], [-1.486, 4.428, 9.059], [-6.109, 10.068, 9.838], [-6.062, 4.42, 9.912], [-3.002, 4.591, 10.072], [0.02, 4.381, 10.159], [-1.42, 7.613, 10.741], [-4.573, 7.498, 10.792], [-3.038, 8.652, 10.84], [-6.157, 8.523, 10.838], [-7.681, 7.144, 10.86], [-6.033, 5.936, 11.003], [-3.25, 6.097, 11.147], [-3.15, 3.118, 11.142], [0.215, 2.745, 11.137], [-5.718, 11.264, 11.175], [-0.024, 5.855, 12.14], [-2.852, 2.51, 13.072], [0.21, 3.285, 13.081], [-5.729, 10.496, 13.07], [-5.828, 5.983, 13.067], [-2.7, 6.826, 13.122], [-5.064, 4.203, 13.196], [-4.784, 8.014, 13.271], [-1.742, 4.546, 13.329], [-7.913, 6.857, 13.34], [-3.497, 9.304, 14.627], [1.627, 4.635, 14.652], [-0.578, 1.144, 14.711], [-3.612, 4.636, 14.707], [-6.626, 8.166, 14.732], [-7.49, 5.856, 14.747], [-4.47, 7.034, 14.757], [-1.453, 3.54, 14.784], [-0.524, 5.776, 14.774], [-1.402, 8.056, 14.748], [-4.844, 3.354, 16.31], [1.25, 5.67, 16.308], [-4.83, 8.012, 16.31], [-7.884, 6.855, 16.323], [-1.8, 4.521, 16.347], [-5.716, 10.405, 16.298], [0.352, 3.434, 16.312], [-5.728, 5.77, 16.318], [-2.698, 2.267, 16.323], [-2.684, 6.906, 16.315], [-0.55, 1.138, 17.892], [-3.588, 4.629, 17.894], [-6.618, 8.118, 17.892], [-0.538, 5.788, 17.907], [-3.576, 9.273, 17.883], [-1.431, 3.544, 17.91], [-4.464, 7.037, 17.897], [1.616, 4.706, 17.884], [-1.427, 8.185, 17.899], [-7.504, 5.871, 17.894], [-2.681, 6.914, 19.478], [-5.725, 10.402, 19.46], [-2.69, 2.267, 19.482], [-5.719, 5.758, 19.473], [0.353, 3.43, 19.471], [-1.806, 4.515, 19.483], [-4.834, 8.004, 19.467], [1.236, 5.673, 19.472], [-4.842, 3.357, 19.477], [-7.878, 6.841, 19.466], [-0.552, 1.145, 21.056], [-3.584, 4.625, 21.07], [-6.613, 8.113, 21.051], [-0.551, 5.785, 21.067], [-3.574, 9.278, 21.06], [-1.432, 3.539, 21.059], [-4.457, 7.038, 21.054], [1.61, 4.709, 21.041], [-1.433, 8.193, 21.066], [-7.503, 5.873, 21.037]]}}, {"contact_face": "(021)", "contact_strains_percent": [4.5, -4.1], "area_angstrom2": 70.6, "formula": "B40Ga64O104Ta48", "electron_barrier_eV": 0.2, "hole_barrier_eV": 3.98, "interface_energy_J_per_m2": 0.43, "rough_electron_barriers_at_the_semiconductors_upper_and_lower_faces_from_the_field_in_its_middle_eV": [-0.29, 0.69], "depth_of_the_deepest_atom_whose_bonding_differs_from_the_bulks_angstrom": 3.9, "k_mesh": [4, 4, 1], "largest_force_eV_per_angstrom": 0.085, "relaxation_settled": true, "thickest_mixed_layer_angstrom": 0.0, "contact_atoms": 88, "contact_atoms_over_3.6_angstrom_from_the_semiconductors": 53, "structure_from_the_learned_potential": {"lattice_angstrom": [[3.038, 5.808, 0.0], [-9.115, 5.808, 0.0], [3.672, 0.088, 40.411]], "species": ["Ta", "Ta", "Ta", "Ta", "Ta", "Ta", "Ta", "Ta", "B", "B", "B", "B", "B", "B", "B", "B", "Ta", "Ta", "Ta", "Ta", "Ta", "Ta", "Ta", "Ta", "O", "O", "O", "O", "O", "O", "O", "O", "Ga", "Ga", "Ga", "Ga", "Ga", "O", "O", "O", "O", "O", "O", "O", "O", "Ga", "Ga", "Ga", "Ga", "Ga", "Ga", "Ga", "Ga", "O", "O", "O", "O", "O", "O", "O", "O", "O", "O", "O", "O", "O", "O", "O", "O", "Ga", "Ga", "Ga", "Ga", "Ga", "Ga", "Ga", "Ga", "O", "O", "O", "O", "O", "O", "O", "O", "Ga", "Ga", "Ga", "Ga", "Ga", "Ga", "Ga", "Ga", "O", "O", "O", "O", "O", "O", "O", "O", "O", "O", "O", "O", "O", "O", "O", "O", "Ga", "Ga", "Ga", "Ga", "Ga", "Ga", "Ga", "Ga", "O", "O", "O", "O", "O", "O", "O", "O", "Ga", "Ga", "Ga", "Ga", "Ga", "Ga", "Ga", "Ga", "O", "O", "O", "O", "O", "O", "O", "O", "O", "O", "O", "O", "O", "O", "O", "Ga", "Ga", "O", "Ga", "Ga", "Ga", "Ga", "Ga", "Ga", "O", "O", "O", "O", "O", "O", "O", "O", "Ga", "Ga", "Ga", "Ga", "Ga", "Ga", "Ga", "O", "O", "O", "Ga", "O", "O", "O", "O", "O", "Ga", "Ga", "Ga", "O", "O", "O", "O", "O", "O", "O", "O", "Ta", "Ta", "Ta", "Ta", "Ta", "Ta", "Ta", "Ta", "B", "B", "B", "B", "B", "B", "B", "B", "Ta", "Ta", "Ta", "Ta", "Ta", "Ta", "Ta", "Ta", "B", "B", "B", "B", "B", "B", "B", "B", "Ta", "Ta", "Ta", "Ta", "Ta", "Ta", "Ta", "Ta", "B", "B", "B", "B", "B", "B", "B", "B", "Ta", "Ta", "Ta", "Ta", "Ta", "Ta", "Ta", "Ta", "B", "B", "B", "B", "B", "B", "B", "B"], "cartesian_positions_angstrom": [[-5.47, 10.344, -15.395], [-6.982, 7.457, -15.383], [-1.692, 5.985, -15.358], [-3.206, 3.093, -15.358], [1.098, 6.113, -15.133], [-0.422, 3.212, -15.129], [-5.737, 4.655, -15.118], [-4.217, 7.565, -15.098], [0.16, 0.939, -14.365], [1.667, 3.849, -14.324], [-2.156, 8.196, -14.272], [-3.678, 5.302, -14.226], [-7.474, 5.833, -13.804], [-5.949, 8.745, -13.752], [-0.616, 7.245, -13.751], [-2.172, 4.368, -13.708], [-1.62, 2.038, -12.788], [-5.479, 6.427, -12.752], [-0.128, 4.974, -12.758], [-3.975, 9.458, -12.68], [-6.356, 10.928, -12.642], [-7.883, 8.052, -12.58], [-2.503, 6.639, -12.524], [-4.114, 3.557, -12.526], [-5.56, 4.715, -11.605], [-0.256, 1.153, -11.592], [-4.168, 7.419, -11.448], [1.338, 4.145, -11.356], [-6.77, 7.123, -11.22], [-1.261, 5.498, -11.177], [-5.055, 10.31, -11.153], [-1.705, 7.958, -11.131], [-0.078, 7.105, -10.489], [-2.776, 4.428, -10.387], [-7.427, 5.86, -10.002], [-4.336, 7.007, -9.611], [1.761, 4.665, -9.528], [0.407, 5.926, -9.102], [-3.084, 5.757, -9.088], [-3.071, 2.88, -9.022], [-8.961, 5.815, -8.971], [-5.904, 6.091, -8.964], [0.054, 3.02, -8.907], [-3.401, 8.56, -8.878], [-6.293, 8.912, -8.801], [-1.698, 8.696, -8.023], [-1.494, 2.913, -7.938], [-4.789, 8.866, -7.669], [1.362, 2.873, -7.655], [-0.014, 5.814, -7.148], [-3.025, 5.674, -7.1], [-6.023, 5.754, -7.031], [-0.006, 0.005, -7.021], [-4.588, 4.467, -7.08], [-1.505, 4.543, -7.084], [-1.535, 7.143, -7.005], [1.506, 4.6, -7.005], [-4.54, 10.426, -6.851], [-1.501, 1.385, -6.887], [-4.606, 7.172, -6.879], [-7.596, 7.113, -6.805], [-3.041, 5.942, -5.116], [-0.031, 5.965, -5.096], [-6.043, 5.963, -5.043], [-0.029, 0.162, -5.035], [-3.038, 8.578, -4.931], [-3.038, 2.77, -4.931], [-6.076, 8.578, -4.931], [0.0, 2.77, -4.931], [-1.519, 7.369, -4.864], [-1.519, 1.561, -4.864], [-4.557, 7.369, -4.864], [-7.596, 7.369, -4.864], [-3.038, 4.38, -4.054], [0.0, 4.38, -4.054], [-6.076, 4.38, -4.054], [-6.076, 10.188, -4.054], [-1.519, 4.423, -3.02], [1.519, 4.423, -3.02], [-4.557, 4.423, -3.02], [-4.557, 10.231, -3.02], [-1.519, 7.234, -2.931], [-1.519, 1.426, -2.931], [-4.557, 7.234, -2.931], [-7.596, 7.234, -2.931], [0.0, 7.276, -1.897], [0.0, 1.469, -1.897], [-3.038, 7.276, -1.897], [-6.076, 7.276, -1.897], [-1.519, 4.288, -1.087], [1.519, 4.288, -1.087], [-4.557, 4.288, -1.087], [-4.557, 10.096, -1.087], [0.0, 3.079, -1.02], [-6.076, 8.886, -1.02], [-3.038, 3.079, -1.02], [-3.038, 8.886, -1.02], [0.0, 5.69, -0.913], [-6.076, 11.498, -0.913], [-3.038, 5.69, -0.913], [-6.076, 5.69, -0.913], [-1.519, 4.504, 0.913], [1.519, 4.504, 0.913], [-4.557, 4.504, 0.913], [-4.557, 10.312, 0.913], [-1.519, 7.116, 1.02], [-1.519, 1.308, 1.02], [-4.557, 7.116, 1.02], [-7.596, 7.116, 1.02], [0.0, 5.907, 1.087], [0.0, 0.099, 1.087], [-3.038, 5.907, 1.087], [-6.076, 5.907, 1.087], [-1.519, 2.918, 1.897], [1.519, 2.918, 1.897], [-4.557, 2.918, 1.897], [-4.557, 8.726, 1.897], [0.0, 2.961, 2.931], [-6.076, 8.769, 2.931], [-3.038, 2.961, 2.931], [-3.038, 8.769, 2.931], [0.0, 5.772, 3.02], [-6.076, 11.58, 3.02], [-3.038, 5.772, 3.02], [-6.076, 5.772, 3.02], [1.519, 5.814, 4.054], [-7.596, 5.814, 4.054], [-1.519, 5.814, 4.054], [-4.557, 5.814, 4.054], [0.0, 2.826, 4.864], [-6.076, 8.634, 4.864], [-3.038, 2.826, 4.864], [-3.038, 8.634, 4.864], [-7.596, 7.424, 4.931], [-4.557, 7.424, 4.931], [-1.519, 1.616, 4.931], [-1.519, 7.424, 4.931], [1.526, 4.242, 5.077], [-4.546, 10.045, 5.079], [-1.542, 4.238, 5.088], [-4.551, 4.237, 5.086], [-0.003, 3.06, 6.883], [-6.057, 8.862, 6.911], [-3.025, 8.836, 6.928], [-3.068, 3.045, 6.959], [-0.031, 5.67, 7.012], [-6.06, 5.655, 7.019], [-6.061, 11.44, 7.075], [1.498, 4.466, 7.019], [-4.532, 10.244, 7.03], [-3.044, 5.651, 7.108], [-4.562, 4.44, 7.046], [-1.527, 4.446, 7.049], [0.017, 1.484, 7.83], [-6.06, 7.274, 7.844], [-0.048, 7.254, 7.907], [-3.008, 7.28, 7.936], [-1.513, 1.51, 8.871], [-7.576, 7.299, 8.906], [-4.56, 7.328, 8.972], [1.468, 4.309, 8.962], [-4.495, 10.134, 9.022], [-1.49, 4.337, 9.044], [-4.619, 4.318, 9.054], [-1.53, 7.262, 9.08], [-6.088, 10.295, 9.846], [-3.05, 4.202, 9.94], [0.017, 4.316, 10.096], [-6.087, 4.447, 10.128], [-1.477, 1.468, 10.763], [-4.597, 7.314, 10.843], [-7.664, 7.245, 10.819], [-0.025, 0.174, 10.932], [0.147, 5.916, 11.025], [0.031, 2.718, 11.042], [-1.377, 7.048, 11.037], [-6.141, 8.787, 11.044], [-2.987, 2.707, 11.072], [-6.099, 6.103, 11.072], [-3.144, 5.788, 11.092], [-3.107, 8.622, 11.186], [-3.341, 4.77, 12.725], [-6.637, 9.573, 12.709], [-2.326, 8.933, 12.951], [-1.67, 7.094, 13.016], [-1.644, 4.383, 13.307], [-7.183, 7.929, 13.372], [-5.585, 10.875, 13.447], [-4.542, 8.431, 13.667], [0.984, 4.656, 13.694], [-0.75, 1.834, 13.813], [-4.344, 6.061, 13.837], [-0.724, 5.688, 14.684], [-2.108, 2.951, 14.806], [-5.896, 7.209, 14.837], [-4.438, 10.067, 14.887], [2.22, 5.923, 14.931], [0.727, 2.873, 14.976], [-3.119, 7.338, 15.0], [-4.671, 4.439, 15.104], [-1.03, 7.926, 15.906], [-7.896, 6.486, 15.979], [-2.573, 5.062, 15.974], [-6.354, 9.343, 15.994], [0.459, 6.993, 16.425], [-1.043, 4.11, 16.476], [-6.376, 5.567, 16.542], [-4.861, 8.434, 16.578], [1.011, 4.74, 17.32], [-0.517, 1.835, 17.342], [-4.295, 6.191, 17.391], [-2.785, 9.087, 17.39], [-1.508, 6.317, 17.58], [-3.037, 3.398, 17.59], [-5.33, 10.667, 17.609], [-6.85, 7.752, 17.616], [-6.289, 5.476, 18.451], [-4.77, 8.377, 18.45], [0.552, 6.925, 18.421], [-0.966, 4.026, 18.418], [-4.774, 4.55, 19.108], [-3.251, 7.452, 19.109], [2.054, 6.005, 19.08], [0.538, 3.102, 19.08], [-8.034, 6.64, 19.944], [-6.514, 9.544, 19.941], [-1.185, 8.087, 19.935], [-2.703, 5.186, 19.935], [-1.453, 2.396, 20.143], [0.066, 5.3, 20.138], [-3.732, 9.657, 20.158], [-5.252, 6.754, 20.16], [-4.698, 4.479, 20.989], [-3.178, 7.384, 20.991], [2.127, 5.935, 20.99], [0.609, 3.031, 20.989], [-3.179, 3.549, 21.65], [-1.659, 6.453, 21.651], [-5.469, 10.814, 21.652], [-6.987, 7.91, 21.652], [-6.438, 5.637, 22.491], [-4.917, 8.543, 22.493], [0.402, 7.088, 22.5], [-1.117, 4.183, 22.498], [0.135, 1.396, 22.706], [1.653, 4.301, 22.706], [-2.134, 8.653, 22.698], [-3.652, 5.75, 22.695], [-3.109, 3.478, 23.554], [-1.589, 6.385, 23.556], [-5.397, 10.744, 23.548], [-6.915, 7.842, 23.548], [-1.609, 2.555, 24.217], [-0.091, 5.466, 24.219], [-3.883, 9.82, 24.198], [-5.4, 6.918, 24.195]]}, "structure_relaxed_in_r2scan": {"lattice_angstrom": [[3.038, 5.808, 0.0], [-9.115, 5.808, 0.0], [3.617, 0.156, 40.386]], "species": ["Ta", "Ta", "Ta", "Ta", "Ta", "Ta", "Ta", "Ta", "B", "B", "B", "B", "B", "B", "B", "B", "Ta", "Ta", "Ta", "Ta", "Ta", "Ta", "Ta", "Ta", "O", "O", "O", "O", "O", "O", "O", "O", "Ga", "Ga", "Ga", "Ga", "Ga", "O", "O", "O", "O", "O", "O", "O", "O", "Ga", "Ga", "Ga", "Ga", "Ga", "Ga", "Ga", "Ga", "O", "O", "O", "O", "O", "O", "O", "O", "O", "O", "O", "O", "O", "O", "O", "O", "Ga", "Ga", "Ga", "Ga", "Ga", "Ga", "Ga", "Ga", "O", "O", "O", "O", "O", "O", "O", "O", "Ga", "Ga", "Ga", "Ga", "Ga", "Ga", "Ga", "Ga", "O", "O", "O", "O", "O", "O", "O", "O", "O", "O", "O", "O", "O", "O", "O", "O", "Ga", "Ga", "Ga", "Ga", "Ga", "Ga", "Ga", "Ga", "O", "O", "O", "O", "O", "O", "O", "O", "Ga", "Ga", "Ga", "Ga", "Ga", "Ga", "Ga", "Ga", "O", "O", "O", "O", "O", "O", "O", "O", "O", "O", "O", "O", "O", "O", "O", "Ga", "Ga", "O", "Ga", "Ga", "Ga", "Ga", "Ga", "Ga", "O", "O", "O", "O", "O", "O", "O", "O", "Ga", "Ga", "Ga", "Ga", "Ga", "Ga", "Ga", "O", "O", "O", "Ga", "O", "O", "O", "O", "O", "Ga", "Ga", "Ga", "O", "O", "O", "O", "O", "O", "O", "O", "Ta", "Ta", "Ta", "Ta", "Ta", "Ta", "Ta", "Ta", "B", "B", "B", "B", "B", "B", "B", "B", "Ta", "Ta", "Ta", "Ta", "Ta", "Ta", "Ta", "Ta", "B", "B", "B", "B", "B", "B", "B", "B", "Ta", "Ta", "Ta", "Ta", "Ta", "Ta", "Ta", "Ta", "B", "B", "B", "B", "B", "B", "B", "B", "Ta", "Ta", "Ta", "Ta", "Ta", "Ta", "Ta", "Ta", "B", "B", "B", "B", "B", "B", "B", "B"], "cartesian_positions_angstrom": [[-5.464, 10.332, -15.392], [-6.975, 7.45, -15.381], [-1.68, 5.97, -15.343], [-3.196, 3.072, -15.347], [1.107, 6.077, -15.132], [-0.414, 3.186, -15.114], [-5.727, 4.625, -15.103], [-4.207, 7.524, -15.104], [0.171, 0.922, -14.364], [1.677, 3.84, -14.307], [-2.141, 8.161, -14.278], [-3.676, 5.274, -14.234], [-7.46, 5.813, -13.786], [-5.93, 8.721, -13.752], [-0.6, 7.206, -13.727], [-2.164, 4.341, -13.682], [-1.613, 2.037, -12.804], [-5.473, 6.399, -12.746], [-0.114, 4.968, -12.748], [-3.964, 9.424, -12.673], [-6.336, 10.933, -12.654], [-7.867, 8.03, -12.593], [-2.513, 6.596, -12.538], [-4.12, 3.519, -12.527], [-5.596, 4.717, -11.58], [-0.23, 1.142, -11.59], [-4.175, 7.412, -11.429], [1.35, 4.186, -11.338], [-6.746, 7.134, -11.213], [-1.247, 5.472, -11.163], [-5.064, 10.296, -11.145], [-1.703, 7.947, -11.129], [-0.058, 7.089, -10.523], [-2.818, 4.461, -10.385], [-7.39, 5.844, -10.031], [-4.328, 7.015, -9.61], [1.827, 4.708, -9.563], [0.437, 5.916, -9.076], [-3.074, 5.783, -9.05], [-3.092, 2.89, -8.989], [-8.914, 5.817, -8.95], [-5.895, 6.103, -8.944], [0.015, 3.006, -8.878], [-3.402, 8.561, -8.842], [-6.303, 8.941, -8.777], [-1.7, 8.699, -8.007], [-1.524, 2.912, -7.926], [-4.8, 8.876, -7.66], [1.341, 2.89, -7.664], [-0.008, 5.8, -7.16], [-3.025, 5.676, -7.096], [-6.03, 5.759, -7.035], [-0.004, 0.005, -7.018], [-4.593, 4.472, -7.048], [-1.51, 4.541, -7.048], [-1.533, 7.146, -6.966], [1.505, 4.593, -6.932], [-4.54, 10.424, -6.813], [-1.507, 1.38, -6.857], [-4.614, 7.18, -6.845], [-7.6, 7.127, -6.791], [-3.045, 5.95, -5.083], [-0.035, 5.976, -5.054], [-6.048, 5.971, -5.013], [-0.023, 0.174, -5.002], [-3.038, 8.578, -4.931], [-3.038, 2.77, -4.931], [-6.076, 8.578, -4.931], [0.0, 2.77, -4.931], [-1.519, 7.369, -4.864], [-1.519, 1.561, -4.864], [-4.557, 7.369, -4.864], [-7.596, 7.369, -4.864], [-3.038, 4.38, -4.054], [0.0, 4.38, -4.054], [-6.076, 4.38, -4.054], [-6.076, 10.188, -4.054], [-1.519, 4.423, -3.02], [1.519, 4.423, -3.02], [-4.557, 4.423, -3.02], [-4.557, 10.231, -3.02], [-1.519, 7.234, -2.931], [-1.519, 1.426, -2.931], [-4.557, 7.234, -2.931], [-7.596, 7.234, -2.931], [0.0, 7.276, -1.897], [0.0, 1.469, -1.897], [-3.038, 7.276, -1.897], [-6.076, 7.276, -1.897], [-1.519, 4.288, -1.087], [1.519, 4.288, -1.087], [-4.557, 4.288, -1.087], [-4.557, 10.096, -1.087], [0.0, 3.079, -1.02], [-6.076, 8.886, -1.02], [-3.038, 3.079, -1.02], [-3.038, 8.886, -1.02], [0.0, 5.69, -0.913], [-6.076, 11.498, -0.913], [-3.038, 5.69, -0.913], [-6.076, 5.69, -0.913], [-1.519, 4.504, 0.913], [1.519, 4.504, 0.913], [-4.557, 4.504, 0.913], [-4.557, 10.312, 0.913], [-1.519, 7.116, 1.02], [-1.519, 1.308, 1.02], [-4.557, 7.116, 1.02], [-7.596, 7.116, 1.02], [0.0, 5.907, 1.087], [0.0, 0.099, 1.087], [-3.038, 5.907, 1.087], [-6.076, 5.907, 1.087], [-1.519, 2.918, 1.897], [1.519, 2.918, 1.897], [-4.557, 2.918, 1.897], [-4.557, 8.726, 1.897], [0.0, 2.961, 2.931], [-6.076, 8.769, 2.931], [-3.038, 2.961, 2.931], [-3.038, 8.769, 2.931], [0.0, 5.772, 3.02], [-6.076, 11.58, 3.02], [-3.038, 5.772, 3.02], [-6.076, 5.772, 3.02], [1.519, 5.814, 4.054], [-7.596, 5.814, 4.054], [-1.519, 5.814, 4.054], [-4.557, 5.814, 4.054], [0.0, 2.826, 4.864], [-6.076, 8.634, 4.864], [-3.038, 2.826, 4.864], [-3.038, 8.634, 4.864], [-7.596, 7.424, 4.931], [-4.557, 7.424, 4.931], [-1.519, 1.616, 4.931], [-1.519, 7.424, 4.931], [1.527, 4.233, 5.047], [-4.545, 10.037, 5.05], [-1.533, 4.229, 5.055], [-4.551, 4.23, 5.054], [0.004, 3.053, 6.856], [-6.056, 8.852, 6.88], [-3.024, 8.833, 6.891], [-3.056, 3.035, 6.909], [-0.021, 5.665, 6.968], [-6.055, 5.656, 6.972], [-6.051, 11.446, 7.008], [1.51, 4.466, 7.017], [-4.524, 10.242, 7.036], [-3.036, 5.654, 7.04], [-4.554, 4.439, 7.049], [-1.521, 4.443, 7.051], [0.024, 1.472, 7.826], [-6.057, 7.261, 7.848], [-0.041, 7.245, 7.896], [-3.001, 7.268, 7.923], [-1.506, 1.481, 8.84], [-7.576, 7.298, 8.885], [-4.551, 7.315, 8.935], [1.49, 4.321, 8.936], [-4.477, 10.139, 8.999], [-1.495, 4.31, 9.008], [-4.594, 4.31, 9.015], [-1.52, 7.244, 9.029], [-6.068, 10.274, 9.854], [-3.043, 4.186, 9.962], [0.022, 4.304, 10.069], [-6.058, 4.407, 10.137], [-1.47, 1.44, 10.751], [-4.562, 7.264, 10.829], [-7.649, 7.248, 10.833], [-0.012, 0.173, 10.896], [0.133, 5.9, 10.982], [0.03, 2.701, 10.975], [-1.39, 7.032, 11.064], [-6.14, 8.783, 11.027], [-2.967, 2.647, 11.015], [-6.095, 6.103, 11.005], [-3.092, 5.777, 11.075], [-3.077, 8.55, 11.143], [-3.33, 4.735, 12.749], [-6.574, 9.534, 12.718], [-2.318, 8.967, 12.95], [-1.677, 7.082, 13.05], [-1.596, 4.381, 13.301], [-7.174, 7.901, 13.354], [-5.558, 10.872, 13.446], [-4.533, 8.43, 13.656], [1.035, 4.618, 13.679], [-0.758, 1.793, 13.787], [-4.365, 6.053, 13.809], [-0.718, 5.698, 14.688], [-2.096, 2.962, 14.805], [-5.898, 7.22, 14.85], [-4.431, 10.052, 14.896], [2.221, 5.905, 14.917], [0.719, 2.883, 14.95], [-3.125, 7.31, 14.989], [-4.648, 4.418, 15.118], [-1.035, 7.94, 15.876], [-7.903, 6.496, 15.952], [-2.556, 5.074, 15.954], [-6.368, 9.345, 15.989], [0.448, 7.018, 16.439], [-1.056, 4.135, 16.486], [-6.386, 5.578, 16.543], [-4.866, 8.441, 16.581], [1.001, 4.764, 17.32], [-0.524, 1.859, 17.324], [-4.304, 6.212, 17.377], [-2.79, 9.101, 17.386], [-1.515, 6.31, 17.568], [-3.043, 3.397, 17.578], [-5.336, 10.659, 17.601], [-6.856, 7.746, 17.614], [-6.299, 5.493, 18.45], [-4.778, 8.392, 18.464], [0.545, 6.944, 18.414], [-0.973, 4.042, 18.425], [-4.795, 4.573, 19.097], [-3.272, 7.474, 19.103], [2.036, 6.027, 19.062], [0.52, 3.124, 19.067], [-8.057, 6.672, 19.928], [-6.539, 9.574, 19.928], [-1.205, 8.121, 19.928], [-2.724, 5.219, 19.926], [-1.47, 2.413, 20.134], [0.05, 5.318, 20.129], [-3.748, 9.675, 20.152], [-5.269, 6.768, 20.153], [-4.718, 4.504, 20.987], [-3.198, 7.404, 20.988], [2.107, 5.958, 20.985], [0.588, 3.057, 20.992], [-3.208, 3.578, 21.63], [-1.688, 6.481, 21.631], [-5.499, 10.84, 21.633], [-7.02, 7.941, 21.635], [-6.474, 5.678, 22.474], [-4.954, 8.58, 22.479], [0.368, 7.121, 22.481], [-1.147, 4.216, 22.481], [0.106, 1.412, 22.694], [1.62, 4.324, 22.699], [-2.158, 8.672, 22.682], [-3.682, 5.777, 22.682], [-3.141, 3.512, 23.548], [-1.625, 6.416, 23.548], [-5.427, 10.772, 23.537], [-6.943, 7.875, 23.538], [-1.644, 2.585, 24.195], [-0.136, 5.498, 24.199], [-3.926, 9.862, 24.17], [-5.441, 6.956, 24.167]]}}, {"contact_face": "(021)", "contact_strains_percent": [4.5, -4.1], "area_angstrom2": 70.6, "formula": "B40Ga64O102Ta47", "electron_barrier_eV": 0.39, "hole_barrier_eV": 3.79, "interface_energy_J_per_m2": 0.86, "rough_electron_barriers_at_the_semiconductors_upper_and_lower_faces_from_the_field_in_its_middle_eV": [0.14, 0.65], "k_mesh": [4, 4, 1], "largest_force_eV_per_angstrom": 0.085, "relaxation_settled": true, "thickest_mixed_layer_angstrom": 0.3, "contact_atoms": 87, "contact_atoms_over_3.6_angstrom_from_the_semiconductors": 50, "structure_from_the_learned_potential": {"lattice_angstrom": [[3.038, 5.808, 0.0], [-9.115, 5.808, 0.0], [1.232, -0.763, 40.334]], "species": ["Ta", "Ta", "Ta", "Ta", "Ta", "Ta", "Ta", "Ta", "B", "B", "B", "B", "B", "B", "B", "B", "Ta", "Ta", "Ta", "Ta", "Ta", "Ta", "Ta", "Ta", "O", "O", "O", "O", "O", "O", "O", "Ga", "Ga", "Ga", "Ga", "Ga", "O", "O", "O", "O", "O", "O", "O", "O", "Ga", "Ga", "Ga", "Ga", "Ga", "O", "Ga", "O", "Ga", "Ga", "O", "O", "O", "O", "O", "O", "O", "O", "O", "O", "O", "O", "O", "O", "Ga", "Ga", "Ga", "Ga", "Ga", "Ga", "Ga", "Ga", "O", "O", "O", "O", "O", "O", "O", "O", "Ga", "Ga", "Ga", "Ga", "Ga", "Ga", "Ga", "Ga", "O", "O", "O", "O", "O", "O", "O", "O", "O", "O", "O", "O", "O", "O", "O", "O", "Ga", "Ga", "Ga", "Ga", "Ga", "Ga", "Ga", "Ga", "O", "O", "O", "O", "O", "O", "O", "O", "Ga", "Ga", "Ga", "Ga", "Ga", "Ga", "Ga", "Ga", "O", "O", "O", "O", "O", "O", "O", "O", "O", "O", "O", "O", "O", "O", "O", "O", "Ga", "Ga", "Ga", "Ga", "Ga", "Ga", "Ga", "Ga", "O", "O", "O", "O", "O", "O", "O", "O", "Ga", "Ga", "Ga", "Ga", "Ga", "Ga", "Ga", "O", "O", "O", "O", "O", "O", "O", "O", "Ga", "Ga", "Ga", "O", "O", "O", "O", "O", "O", "O", "Ta", "Ta", "Ta", "Ta", "Ta", "Ga", "Ta", "Ta", "B", "B", "B", "B", "B", "B", "B", "B", "Ta", "Ta", "Ta", "Ta", "Ta", "Ta", "Ta", "Ta", "B", "B", "B", "B", "B", "B", "B", "B", "Ta", "Ta", "Ta", "Ta", "Ta", "Ta", "Ta", "Ta", "B", "B", "B", "B", "B", "B", "B", "B", "Ta", "Ta", "Ta", "Ta", "Ta", "Ta", "Ta", "Ta", "B", "B", "B", "B", "B", "B", "B", "B"], "cartesian_positions_angstrom": [[-1.305, 5.08, -15.408], [-2.823, 2.179, -15.401], [-6.616, 6.55, -15.387], [-5.1, 9.444, -15.387], [1.251, 3.503, -15.143], [-4.066, 4.972, -15.136], [-2.551, 7.884, -15.125], [-0.273, 0.599, -15.129], [-6.161, 4.356, -14.354], [-4.631, 7.25, -14.316], [0.698, 5.746, -14.322], [-0.812, 2.865, -14.304], [-7.651, 5.258, -13.788], [-0.859, 6.683, -13.78], [-6.136, 8.174, -13.748], [-2.339, 3.799, -13.749], [-2.863, 6.011, -12.702], [-4.334, 3.273, -12.717], [-1.967, 1.588, -12.726], [-6.602, 10.402, -12.695], [0.97, 1.731, -12.685], [-0.372, 4.507, -12.694], [-5.729, 5.991, -12.641], [-4.18, 8.912, -12.599], [1.025, 3.549, -11.625], [-5.766, 4.166, -11.486], [-0.587, 0.697, -11.465], [-4.304, 7.108, -11.392], [-3.248, 2.265, -11.279], [-7.039, 6.624, -11.204], [-5.291, 9.842, -11.169], [-0.828, 6.359, -10.641], [-3.086, 4.555, -10.271], [-7.307, 5.133, -10.0], [-0.896, 0.872, -9.626], [-4.703, 7.086, -9.528], [0.379, 6.22, -9.212], [-3.184, 6.011, -9.042], [-0.222, 2.569, -8.999], [-5.91, 5.717, -8.938], [-8.768, 5.601, -8.892], [-3.153, 3.221, -8.906], [-3.356, 8.741, -8.854], [-5.962, 8.441, -8.819], [1.454, 2.802, -8.061], [-4.754, 2.998, -7.927], [-1.638, 2.982, -7.826], [-4.673, 8.826, -7.53], [0.033, 5.816, -7.15], [1.479, 4.486, -7.234], [-3.049, 5.762, -7.087], [-1.467, 4.639, -7.158], [-6.069, 5.749, -6.992], [-6.063, 11.504, -6.989], [-1.511, 7.197, -6.983], [-4.576, 4.514, -6.889], [-1.54, 1.35, -6.927], [-7.62, 7.141, -6.875], [-4.561, 7.124, -6.827], [-4.548, 10.369, -6.681], [-2.991, 5.953, -5.088], [0.006, 5.947, -5.115], [-6.076, 5.99, -5.013], [-0.073, 0.151, -5.06], [-3.038, 8.578, -4.931], [-3.038, 2.77, -4.931], [-6.076, 8.578, -4.931], [0.0, 2.77, -4.931], [-1.519, 7.369, -4.864], [-1.519, 1.561, -4.864], [-4.557, 7.369, -4.864], [-7.596, 7.369, -4.864], [-3.038, 4.38, -4.054], [0.0, 4.38, -4.054], [-6.076, 4.38, -4.054], [-6.076, 10.188, -4.054], [-1.519, 4.423, -3.02], [1.519, 4.423, -3.02], [-4.557, 4.423, -3.02], [-4.557, 10.231, -3.02], [-1.519, 7.234, -2.931], [-1.519, 1.426, -2.931], [-4.557, 7.234, -2.931], [-7.596, 7.234, -2.931], [0.0, 7.276, -1.897], [0.0, 1.469, -1.897], [-3.038, 7.276, -1.897], [-6.076, 7.276, -1.897], [-1.519, 4.288, -1.087], [1.519, 4.288, -1.087], [-4.557, 4.288, -1.087], [-4.557, 10.096, -1.087], [0.0, 3.079, -1.02], [-6.076, 8.886, -1.02], [-3.038, 3.079, -1.02], [-3.038, 8.886, -1.02], [0.0, 5.69, -0.913], [-6.076, 11.498, -0.913], [-3.038, 5.69, -0.913], [-6.076, 5.69, -0.913], [-1.519, 4.504, 0.913], [1.519, 4.504, 0.913], [-4.557, 4.504, 0.913], [-4.557, 10.312, 0.913], [-1.519, 7.116, 1.02], [-1.519, 1.308, 1.02], [-4.557, 7.116, 1.02], [-7.596, 7.116, 1.02], [0.0, 5.907, 1.087], [0.0, 0.099, 1.087], [-3.038, 5.907, 1.087], [-6.076, 5.907, 1.087], [-1.519, 2.918, 1.897], [1.519, 2.918, 1.897], [-4.557, 2.918, 1.897], [-4.557, 8.726, 1.897], [0.0, 2.961, 2.931], [-6.076, 8.769, 2.931], [-3.038, 2.961, 2.931], [-3.038, 8.769, 2.931], [0.0, 5.772, 3.02], [-6.076, 11.58, 3.02], [-3.038, 5.772, 3.02], [-6.076, 5.772, 3.02], [1.519, 5.814, 4.054], [-7.596, 5.814, 4.054], [-1.519, 5.814, 4.054], [-4.557, 5.814, 4.054], [0.0, 2.826, 4.864], [-6.076, 8.634, 4.864], [-3.038, 2.826, 4.864], [-3.038, 8.634, 4.864], [-7.596, 7.424, 4.931], [-4.557, 7.424, 4.931], [-1.519, 1.616, 4.931], [-1.519, 7.424, 4.931], [1.51, 4.239, 5.077], [-4.549, 10.037, 5.064], [-1.526, 4.238, 5.08], [-4.551, 4.234, 5.067], [-6.087, 8.854, 6.889], [-0.001, 3.069, 6.898], [-3.042, 3.042, 6.926], [-3.024, 8.838, 6.923], [-6.094, 11.443, 6.99], [-6.072, 5.618, 7.008], [-3.013, 5.657, 7.044], [-0.013, 5.675, 7.054], [-4.533, 4.441, 7.014], [-4.57, 10.24, 7.016], [-1.509, 4.449, 7.058], [1.496, 4.459, 7.062], [-0.016, 1.458, 7.787], [-6.058, 7.256, 7.801], [-2.987, 7.266, 7.91], [-0.069, 7.282, 7.934], [-7.601, 7.258, 8.825], [-1.51, 1.51, 8.874], [-4.563, 7.222, 8.897], [-4.605, 10.077, 8.964], [-4.512, 4.332, 8.987], [-1.536, 7.338, 9.083], [-1.476, 4.39, 9.063], [1.498, 4.349, 9.086], [-6.072, 4.239, 9.872], [-3.02, 4.488, 10.004], [-6.077, 10.132, 10.061], [0.001, 4.43, 10.162], [-7.634, 7.35, 10.692], [-1.466, 1.449, 10.732], [-4.525, 7.336, 10.785], [-6.082, 8.44, 10.939], [-6.221, 5.773, 10.987], [-0.011, 2.729, 11.022], [0.085, 0.144, 11.032], [0.055, 6.108, 11.041], [-3.119, 8.626, 11.048], [-3.141, 6.003, 11.093], [-2.854, 2.942, 11.135], [-1.578, 7.266, 11.194], [-7.069, 5.077, 12.506], [-2.63, 3.654, 12.9], [-1.733, 7.544, 13.142], [-5.31, 9.85, 13.297], [-1.358, 5.009, 13.29], [-7.063, 6.729, 13.344], [-5.791, 4.305, 13.712], [-4.299, 7.148, 13.762], [1.038, 3.563, 13.764], [-2.625, 6.225, 14.491], [-4.32, 3.138, 14.668], [-8.111, 7.583, 14.802], [-6.582, 10.396, 14.812], [-4.179, 8.926, 14.891], [-1.807, 1.57, 14.917], [-5.63, 6.07, 14.941], [-0.316, 4.509, 14.943], [-0.802, 6.791, 15.817], [-2.403, 4.051, 15.853], [-6.176, 8.285, 15.919], [-7.654, 5.363, 15.951], [-3.872, 4.922, 16.349], [-2.358, 7.745, 16.365], [-0.004, 0.418, 16.506], [1.477, 3.379, 16.535], [-5.908, 4.202, 17.252], [-0.622, 2.754, 17.253], [0.92, 5.659, 17.256], [-4.405, 7.127, 17.263], [-3.384, 2.65, 17.435], [-1.882, 5.569, 17.482], [-5.653, 9.884, 17.56], [-7.177, 6.98, 17.558], [-0.144, 0.558, 18.36], [1.355, 3.473, 18.352], [-3.943, 4.936, 18.332], [-2.41, 7.833, 18.328], [-1.658, 1.494, 18.993], [-0.142, 4.403, 18.991], [-5.445, 5.846, 19.004], [-3.922, 8.752, 19.003], [-7.507, 5.206, 19.867], [-5.991, 8.114, 19.866], [-2.204, 3.765, 19.821], [-0.683, 6.673, 19.826], [-4.97, 3.649, 20.046], [-3.451, 6.556, 20.047], [0.336, 2.192, 20.057], [1.856, 5.101, 20.059], [-1.732, 1.568, 20.891], [-0.215, 4.471, 20.888], [-5.512, 5.916, 20.904], [-3.992, 8.819, 20.904], [-3.246, 2.499, 21.55], [-1.726, 5.402, 21.549], [-7.041, 6.848, 21.566], [-5.522, 9.752, 21.566], [0.006, 0.405, 22.405], [1.526, 3.309, 22.402], [-3.787, 4.768, 22.4], [-2.269, 7.67, 22.404], [-6.566, 4.653, 22.612], [-5.046, 7.554, 22.609], [-1.255, 3.203, 22.597], [0.264, 6.108, 22.598], [-3.316, 2.567, 23.46], [-1.795, 5.473, 23.464], [-7.115, 6.917, 23.458], [-5.593, 9.82, 23.456], [-4.821, 3.495, 24.115], [-3.299, 6.396, 24.123], [0.496, 2.03, 24.116], [2.015, 4.931, 24.116]]}, "structure_relaxed_in_r2scan": {"lattice_angstrom": [[3.038, 5.808, 0.0], [-9.115, 5.808, 0.0], [1.311, -0.796, 40.303]], "species": ["Ta", "Ta", "Ta", "Ta", "Ta", "Ta", "Ta", "Ta", "B", "B", "B", "B", "B", "B", "B", "B", "Ta", "Ta", "Ta", "Ta", "Ta", "Ta", "Ta", "Ta", "O", "O", "O", "O", "O", "O", "O", "Ga", "Ga", "Ga", "Ga", "Ga", "O", "O", "O", "O", "O", "O", "O", "O", "Ga", "Ga", "Ga", "Ga", "Ga", "O", "Ga", "O", "Ga", "Ga", "O", "O", "O", "O", "O", "O", "O", "O", "O", "O", "O", "O", "O", "O", "Ga", "Ga", "Ga", "Ga", "Ga", "Ga", "Ga", "Ga", "O", "O", "O", "O", "O", "O", "O", "O", "Ga", "Ga", "Ga", "Ga", "Ga", "Ga", "Ga", "Ga", "O", "O", "O", "O", "O", "O", "O", "O", "O", "O", "O", "O", "O", "O", "O", "O", "Ga", "Ga", "Ga", "Ga", "Ga", "Ga", "Ga", "Ga", "O", "O", "O", "O", "O", "O", "O", "O", "Ga", "Ga", "Ga", "Ga", "Ga", "Ga", "Ga", "Ga", "O", "O", "O", "O", "O", "O", "O", "O", "O", "O", "O", "O", "O", "O", "O", "O", "Ga", "Ga", "Ga", "Ga", "Ga", "Ga", "Ga", "Ga", "O", "O", "O", "O", "O", "O", "O", "O", "Ga", "Ga", "Ga", "Ga", "Ga", "Ga", "Ga", "O", "O", "O", "O", "O", "O", "O", "O", "Ga", "Ga", "Ga", "O", "O", "O", "O", "O", "O", "O", "Ta", "Ta", "Ta", "Ta", "Ta", "Ga", "Ta", "Ta", "B", "B", "B", "B", "B", "B", "B", "B", "Ta", "Ta", "Ta", "Ta", "Ta", "Ta", "Ta", "Ta", "B", "B", "B", "B", "B", "B", "B", "B", "Ta", "Ta", "Ta", "Ta", "Ta", "Ta", "Ta", "Ta", "B", "B", "B", "B", "B", "B", "B", "B", "Ta", "Ta", "Ta", "Ta", "Ta", "Ta", "Ta", "Ta", "B", "B", "B", "B", "B", "B", "B", "B"], "cartesian_positions_angstrom": [[-1.348, 5.062, -15.405], [-2.862, 2.175, -15.392], [-6.656, 6.537, -15.38], [-5.136, 9.422, -15.391], [1.208, 3.505, -15.133], [-4.108, 4.966, -15.125], [-2.594, 7.889, -15.124], [-0.314, 0.599, -15.13], [-6.2, 4.342, -14.343], [-4.675, 7.244, -14.311], [0.644, 5.758, -14.366], [-0.856, 2.849, -14.288], [-7.705, 5.245, -13.784], [-0.907, 6.683, -13.783], [-6.197, 8.187, -13.741], [-2.381, 3.797, -13.731], [-2.92, 6.004, -12.742], [-4.379, 3.282, -12.726], [-2.038, 1.544, -12.713], [-6.662, 10.397, -12.703], [0.918, 1.776, -12.683], [-0.403, 4.557, -12.708], [-5.796, 5.969, -12.668], [-4.222, 8.908, -12.622], [0.987, 3.504, -11.591], [-5.83, 4.174, -11.447], [-0.562, 0.751, -11.444], [-4.334, 7.098, -11.395], [-3.353, 2.251, -11.261], [-7.047, 6.627, -11.199], [-5.357, 9.808, -11.177], [-0.596, 6.231, -10.683], [-3.072, 4.615, -10.29], [-7.301, 5.089, -10.051], [-0.825, 0.883, -9.614], [-4.79, 7.056, -9.564], [0.456, 6.269, -9.122], [-3.28, 6.025, -9.005], [-0.177, 2.572, -8.944], [-5.97, 5.725, -8.913], [-8.746, 5.573, -8.871], [-3.111, 3.259, -8.888], [-3.304, 8.77, -8.827], [-5.94, 8.442, -8.782], [1.484, 2.816, -8.028], [-4.712, 3.007, -7.938], [-1.616, 2.988, -7.817], [-4.615, 8.823, -7.54], [0.051, 5.837, -7.166], [1.496, 4.487, -7.17], [-3.048, 5.769, -7.105], [-1.451, 4.656, -7.141], [-6.062, 5.736, -6.993], [-6.04, 11.49, -6.983], [-1.501, 7.208, -6.957], [-4.563, 4.515, -6.859], [-1.523, 1.371, -6.866], [-7.61, 7.14, -6.846], [-4.558, 7.127, -6.79], [-4.536, 10.354, -6.638], [-2.984, 5.959, -5.057], [0.007, 5.957, -5.077], [-6.074, 5.996, -4.98], [-0.059, 0.158, -5.028], [-3.038, 8.578, -4.931], [-3.038, 2.77, -4.931], [-6.076, 8.578, -4.931], [0.0, 2.77, -4.931], [-1.519, 7.369, -4.864], [-1.519, 1.561, -4.864], [-4.557, 7.369, -4.864], [-7.596, 7.369, -4.864], [-3.038, 4.38, -4.054], [0.0, 4.38, -4.054], [-6.076, 4.38, -4.054], [-6.076, 10.188, -4.054], [-1.519, 4.423, -3.02], [1.519, 4.423, -3.02], [-4.557, 4.423, -3.02], [-4.557, 10.231, -3.02], [-1.519, 7.234, -2.931], [-1.519, 1.426, -2.931], [-4.557, 7.234, -2.931], [-7.596, 7.234, -2.931], [0.0, 7.276, -1.897], [0.0, 1.469, -1.897], [-3.038, 7.276, -1.897], [-6.076, 7.276, -1.897], [-1.519, 4.288, -1.087], [1.519, 4.288, -1.087], [-4.557, 4.288, -1.087], [-4.557, 10.096, -1.087], [0.0, 3.079, -1.02], [-6.076, 8.886, -1.02], [-3.038, 3.079, -1.02], [-3.038, 8.886, -1.02], [0.0, 5.69, -0.913], [-6.076, 11.498, -0.913], [-3.038, 5.69, -0.913], [-6.076, 5.69, -0.913], [-1.519, 4.504, 0.913], [1.519, 4.504, 0.913], [-4.557, 4.504, 0.913], [-4.557, 10.312, 0.913], [-1.519, 7.116, 1.02], [-1.519, 1.308, 1.02], [-4.557, 7.116, 1.02], [-7.596, 7.116, 1.02], [0.0, 5.907, 1.087], [0.0, 0.099, 1.087], [-3.038, 5.907, 1.087], [-6.076, 5.907, 1.087], [-1.519, 2.918, 1.897], [1.519, 2.918, 1.897], [-4.557, 2.918, 1.897], [-4.557, 8.726, 1.897], [0.0, 2.961, 2.931], [-6.076, 8.769, 2.931], [-3.038, 2.961, 2.931], [-3.038, 8.769, 2.931], [0.0, 5.772, 3.02], [-6.076, 11.58, 3.02], [-3.038, 5.772, 3.02], [-6.076, 5.772, 3.02], [1.519, 5.814, 4.054], [-7.596, 5.814, 4.054], [-1.519, 5.814, 4.054], [-4.557, 5.814, 4.054], [0.0, 2.826, 4.864], [-6.076, 8.634, 4.864], [-3.038, 2.826, 4.864], [-3.038, 8.634, 4.864], [-7.596, 7.424, 4.931], [-4.557, 7.424, 4.931], [-1.519, 1.616, 4.931], [-1.519, 7.424, 4.931], [1.514, 4.23, 5.048], [-4.553, 10.032, 5.039], [-1.522, 4.23, 5.049], [-4.554, 4.228, 5.041], [-6.087, 8.851, 6.867], [0.001, 3.064, 6.872], [-3.038, 3.045, 6.886], [-3.033, 8.84, 6.889], [-6.091, 11.452, 6.952], [-6.071, 5.633, 6.966], [-3.02, 5.664, 6.989], [-0.007, 5.672, 6.998], [-4.535, 4.445, 7.02], [-4.566, 10.245, 7.019], [-1.512, 4.455, 7.059], [1.501, 4.458, 7.065], [-0.013, 1.455, 7.795], [-6.06, 7.254, 7.816], [-2.995, 7.26, 7.907], [-0.066, 7.274, 7.91], [-7.602, 7.264, 8.819], [-1.517, 1.508, 8.846], [-4.564, 7.226, 8.884], [-4.598, 10.096, 8.943], [-4.511, 4.343, 8.97], [-1.529, 7.336, 9.008], [-1.486, 4.396, 9.026], [1.5, 4.366, 9.049], [-6.069, 4.24, 9.881], [-3.017, 4.459, 10.02], [-6.078, 10.139, 10.05], [-0.004, 4.439, 10.137], [-7.629, 7.353, 10.718], [-1.48, 1.471, 10.725], [-4.523, 7.323, 10.802], [-6.073, 8.442, 10.876], [-6.239, 5.772, 10.975], [-0.002, 2.741, 10.959], [0.06, 0.163, 10.982], [0.033, 6.117, 10.987], [-3.095, 8.59, 10.986], [-3.137, 6.0, 11.043], [-2.815, 2.94, 11.132], [-1.594, 7.243, 11.275], [-7.126, 5.123, 12.52], [-2.571, 3.607, 12.979], [-1.785, 7.566, 13.132], [-5.35, 9.84, 13.254], [-1.371, 5.044, 13.299], [-7.096, 6.791, 13.284], [-5.839, 4.327, 13.68], [-4.341, 7.156, 13.699], [1.014, 3.575, 13.722], [-2.67, 6.229, 14.521], [-4.358, 3.16, 14.662], [-8.13, 7.61, 14.8], [-6.588, 10.403, 14.791], [-4.186, 8.929, 14.849], [-1.85, 1.529, 14.859], [-5.642, 6.073, 14.913], [-0.316, 4.515, 14.928], [-0.824, 6.816, 15.804], [-2.426, 4.047, 15.835], [-6.175, 8.294, 15.899], [-7.668, 5.373, 15.898], [-3.894, 4.917, 16.351], [-2.351, 7.741, 16.373], [0.002, 0.42, 16.512], [1.476, 3.384, 16.515], [-5.92, 4.184, 17.233], [-0.636, 2.758, 17.234], [0.916, 5.659, 17.249], [-4.414, 7.109, 17.246], [-3.389, 2.653, 17.431], [-1.887, 5.584, 17.462], [-5.659, 9.903, 17.535], [-7.186, 6.995, 17.529], [-0.151, 0.561, 18.349], [1.352, 3.473, 18.341], [-3.96, 4.936, 18.319], [-2.421, 7.827, 18.322], [-1.65, 1.488, 18.968], [-0.133, 4.39, 18.968], [-5.442, 5.839, 18.978], [-3.921, 8.74, 18.981], [-7.495, 5.186, 19.85], [-5.985, 8.095, 19.849], [-2.194, 3.751, 19.802], [-0.672, 6.653, 19.807], [-4.968, 3.641, 20.033], [-3.449, 6.547, 20.026], [0.338, 2.192, 20.035], [1.859, 5.101, 20.039], [-1.725, 1.556, 20.874], [-0.207, 4.46, 20.871], [-5.505, 5.906, 20.888], [-3.984, 8.806, 20.889], [-3.226, 2.478, 21.514], [-1.706, 5.379, 21.521], [-7.021, 6.827, 21.54], [-5.502, 9.734, 21.542], [0.033, 0.386, 22.382], [1.547, 3.286, 22.382], [-3.763, 4.739, 22.372], [-2.241, 7.636, 22.376], [-6.547, 4.639, 22.593], [-5.026, 7.541, 22.586], [-1.236, 3.185, 22.574], [0.283, 6.097, 22.577], [-3.294, 2.547, 23.436], [-1.772, 5.444, 23.445], [-7.088, 6.894, 23.441], [-5.567, 9.797, 23.431], [-4.781, 3.46, 24.074], [-3.27, 6.367, 24.083], [0.528, 2.0, 24.087], [2.048, 4.909, 24.078]]}}], "notes_on_the_results": {"notes": ["in cell 1 one or more of the contact's atoms have at least four O neighbours, as in their oxide, which the mixed layer's thickness can miss; the barrier is that of this reacted interface", "in cells 2 and 3 the two interfaces together hold much more O than the semiconductor's formula gives, as the search could add and remove atoms; a real contact with less O to draw on could have another barrier", "at electron barriers under 0.31 eV the Fermi level is inside r²SCAN's own conduction band, whose electrons may hold the barrier up", "the search could add or remove atoms at the chemical potentials given, as if from a reservoir, and the interface energy includes what that gained; had the two crystals been their only source, with pure elements left over, the same cells would give 2.86 J/m², or less if those elements reacted in turn", "the valence edge is the highest level on the k-mesh, without spin–orbit coupling, so the gap and the hole barrier may be a little over this method's converged values"]}, "run_times": ["structure search with the learned potential PET-MAD, 3 runs (248 to 256 atoms): 821 to 1,133 s each on 16 vCPUs (Intel Xeon).", "r²SCAN relaxation, 3 runs (248 to 256 atoms): 599 to 674 s each on 16 vCPUs (Intel Xeon).", "r²SCAN single point (248 atoms): 757 s on 60 vCPUs (AMD EPYC).", "r²SCAN single point, 2 runs (253 to 256 atoms): 148 to 504 s each on 60 vCPUs (AMD EPYC, Intel Xeon)."]}